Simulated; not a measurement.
{"formula": "AgHgSeCl", "space_group": "Pbam", "property": "orbital make-up of the electronic states", "method": {"name": "r²SCAN+rVV10, with Löwdin's projections of the states", "program": "our DFT code", "known_error": "In our tests on 61 crystals, our DFT code and VASP agreed within 0.05 eV on a centre and 1 point on a share nine times in ten, but another choice of orbitals often changes a share by 10 to 60% of itself, and typically moves a centre by 0.1 eV, or by 0.3 for an early metal's d and 0.7 for a metal's p."}, "notes": ["Our DFT code projects the states on free atoms' orbitals, made orthogonal by Löwdin's method, and our own script averages over energy, so counts and shares are approximate.", "A shell's centre is the mean energy of the middle 80% of its filled states, over all its element's atoms, and its marks are the means around their 10% and 90% points. Its count includes its share of the bonds, so a formally empty shell has one too.", "Energies are from the valence-band top, and states are counted down to −12 eV, or −17 for Hg 5d, Se 4p and Cl 3p. A shell may have gaps between its marks, so its centre is a mean and needn't be a level. Weight in a distant band can pull a mark far out, and the centre too.", "The shares of the highest filled and the lowest empty state are means over any states that are degenerate with them. Those within 0.3 eV can differ, since a flatter band nearby can outweigh that state.", "These states are calculated without spin–orbit coupling, which would split Hg 5d and Se 4p.", "The remaining notes are on the crystal's structure and ground state.", "r²SCAN+rVV10 puts Cu's and Ag's filled d levels too high, so such a compound's gap is typically 0.6 to 1.1 eV too narrow, and can close."], "caution": "Some of these results are doubtful; see the notes after them.", "values": {"filled_shells": {"Ag 4d": {"electrons_per_atom": 9.9, "centre_eV": -2.97, "lower_mark_eV": -4.2, "upper_mark_eV": -1.3}, "Hg 5d": {"electrons_per_atom": 9.9, "centre_eV": -6.61, "lower_mark_eV": -7.4, "upper_mark_eV": -5.6}, "Se 4p": {"electrons_per_atom": 4.8, "centre_eV": -3.0, "lower_mark_eV": null, "upper_mark_eV": -0.8}, "Cl 3p": {"electrons_per_atom": 5.7, "centre_eV": -2.62, "lower_mark_eV": -4.5, "upper_mark_eV": -1.1}}, "shares_within_0.3_eV_of_the_valence_band_top_percent": {"Se 4p": 58, "Ag 4d": 30, "Cl 3p": 6, "Hg 5d": 2, "the rest": 3}, "shares_within_0.3_eV_of_the_conduction_band_bottom_percent": {"Se 4p": 18, "Cl 3p": 6, "Hg 5d": 5, "Ag 4d": 4, "the rest": 68}, "shares_of_the_highest_filled_state_percent": {"Se 4p": 63, "Ag 4d": 29, "Cl 3p": 3, "Hg 5d": 3, "the rest": 2}, "shares_of_the_lowest_empty_state_percent": {"Se 4p": 15, "Hg 5d": 5, "Cl 3p": 5, "Ag 4d": 4, "the rest": 71}}, "structure": {"cell": {"a": 6.806, "b": 13.072, "c": 4.637}, "sites": [["Ag", "4g", 0.2189, 0.0336, 0], ["Hg", "4h", 0.1249, 0.7584, 0.5], ["Se", "4h", 0.1418, 0.111, 0.5], ["Cl", "4g", 0.1237, 0.3591, 0]], "relaxed_in": "r²SCAN+rVV10", "starting_structure": "a calculated one, made by putting other elements into a structure from the Materials Project or the Crystallography Open Database and relaxing it with the learned potential PET-OMat"}, "ground_state": {"method": "r²SCAN+rVV10", "program": "our DFT code", "energy_above_hull_meV_per_atom": 14, "magnetic_order": "none"}, "notes_on_the_results": {"notes": ["Part of Se 4p lies far down, among the s bands, which pull its lower mark down to −6.2 eV, so that isn't given as a value.", "The rest of the states lies in shells that aren't named, such as most elements' outer s, or in no orbital, as between the atoms. At the conduction-band bottom it is so large that the named shells are a poor description. Most metals' empty p shells aren't projected on, so their neighbours' counts and shares take in part of that weight."]}, "run_times": {"this_property": ["Our DFT code, r²SCAN+rVV10 single point with density of states (16 atoms, 72 k-points, 480-point k-mesh for the density of states): 63 s on 16 vCPUs (Intel Xeon)."]}}